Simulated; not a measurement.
{"formula": "C13H14O5", "space_group": "P2_1", "property": "electric field gradients and quadrupole couplings", "method": {"name": "r²SCAN+rVV10", "program": "dft", "known_error": "In our tests on 74 crystals, 83 quadrupole couplings of various elements lay typically 10% from the measured ones, and within 25% four times in five, though small ones can be far off."}, "notes": ["The gradients are for atoms at rest. Vzz is the tensor's principal value of largest size. A coupling is the size of eQVzz/h, for the isotope's tabulated quadrupole moment Q (Stone, IAEA, INDC(NDS)-0833, 2021). A site's number counts its element's sites in the structure's order.", "Our tests had no ²H. Where water or a CH₃, NH₃ or NH₄ group turns, a measured coupling is an average, and can be far smaller.", "The remaining notes are on the crystal's structure and ground state.", "In a crystal of molecules, the gap in r²SCAN+rVV10 was typically 35 to 45% narrower than by G₀W₀ in our tests."], "caution": "Some of these results are doubtful; see the notes after them.", "values": {"sites": {"C1": {"Vzz_1e21_V_per_m2": 2.78, "asymmetry": 0.31}, "C2": {"Vzz_1e21_V_per_m2": 3.08, "asymmetry": 0.13}, "C3": {"Vzz_1e21_V_per_m2": 3.68, "asymmetry": 0.24}, "C4": {"Vzz_1e21_V_per_m2": 3.06, "asymmetry": 0.11}, "C5": {"Vzz_1e21_V_per_m2": 3.54, "asymmetry": 0.99}, "C6": {"Vzz_1e21_V_per_m2": 4.65, "asymmetry": 0.28}, "C7": {"Vzz_1e21_V_per_m2": 4.63, "asymmetry": 0.29}, "C8": {"Vzz_1e21_V_per_m2": 3.48, "asymmetry": 0.44}, "C9": {"Vzz_1e21_V_per_m2": 3.02, "asymmetry": 0.13}, "C10": {"Vzz_1e21_V_per_m2": 1.18, "asymmetry": 0.3}, "C11": {"Vzz_1e21_V_per_m2": 2.94, "asymmetry": 0.16}, "C12": {"Vzz_1e21_V_per_m2": 3.0, "asymmetry": 0.13}, "C13": {"Vzz_1e21_V_per_m2": -3.5, "asymmetry": 0.94}, "H1": {"Vzz_1e21_V_per_m2": 2.79, "asymmetry": 0.07, "isotope": "2H", "quadrupole_coupling_size_MHz": 0.193, "highest_NQR_line_MHz": 0.148}, "H2": {"Vzz_1e21_V_per_m2": 2.87, "asymmetry": 0.07, "isotope": "2H", "quadrupole_coupling_size_MHz": 0.198, "highest_NQR_line_MHz": 0.152}, "H3": {"Vzz_1e21_V_per_m2": 2.51, "asymmetry": 0.04, "isotope": "2H", "quadrupole_coupling_size_MHz": 0.173, "highest_NQR_line_MHz": 0.132}, "H4": {"Vzz_1e21_V_per_m2": 2.52, "asymmetry": 0.06, "isotope": "2H", "quadrupole_coupling_size_MHz": 0.174, "highest_NQR_line_MHz": 0.133}, "H5": {"Vzz_1e21_V_per_m2": 2.57, "asymmetry": 0.06, "isotope": "2H", "quadrupole_coupling_size_MHz": 0.177, "highest_NQR_line_MHz": 0.136}, "H6": {"Vzz_1e21_V_per_m2": 2.56, "asymmetry": 0.07, "isotope": "2H", "quadrupole_coupling_size_MHz": 0.177, "highest_NQR_line_MHz": 0.136}, "H7": {"Vzz_1e21_V_per_m2": 2.79, "asymmetry": 0.05, "isotope": "2H", "quadrupole_coupling_size_MHz": 0.193, "highest_NQR_line_MHz": 0.147}, "H8": {"Vzz_1e21_V_per_m2": 2.94, "asymmetry": 0.06, "isotope": "2H", "quadrupole_coupling_size_MHz": 0.203, "highest_NQR_line_MHz": 0.155}, "H9": {"Vzz_1e21_V_per_m2": 2.57, "asymmetry": 0.07, "isotope": "2H", "quadrupole_coupling_size_MHz": 0.178, "highest_NQR_line_MHz": 0.136}, "H10": {"Vzz_1e21_V_per_m2": 2.6, "asymmetry": 0.07, "isotope": "2H", "quadrupole_coupling_size_MHz": 0.18, "highest_NQR_line_MHz": 0.138}, "H11": {"Vzz_1e21_V_per_m2": 2.81, "asymmetry": 0.05, "isotope": "2H", "quadrupole_coupling_size_MHz": 0.194, "highest_NQR_line_MHz": 0.148}, "H12": {"Vzz_1e21_V_per_m2": 2.86, "asymmetry": 0.06, "isotope": "2H", "quadrupole_coupling_size_MHz": 0.198, "highest_NQR_line_MHz": 0.151}, "H13": {"Vzz_1e21_V_per_m2": 2.77, "asymmetry": 0.04, "isotope": "2H", "quadrupole_coupling_size_MHz": 0.192, "highest_NQR_line_MHz": 0.146}, "H14": {"Vzz_1e21_V_per_m2": 2.92, "asymmetry": 0.06, "isotope": "2H", "quadrupole_coupling_size_MHz": 0.202, "highest_NQR_line_MHz": 0.155}, "O1": {"Vzz_1e21_V_per_m2": -15.1, "asymmetry": 0.02, "Vzz_axis": "at 89° to its shortest bond (to C)", "isotope": "17O", "quadrupole_coupling_size_MHz": 9.33, "highest_NQR_line_MHz": 2.8}, "O2": {"Vzz_1e21_V_per_m2": -19.5, "asymmetry": 0.85, "Vzz_axis": "at 89° to its shortest bond (to C)", "isotope": "17O", "quadrupole_coupling_size_MHz": 12.1, "highest_NQR_line_MHz": 3.28}, "O3": {"Vzz_1e21_V_per_m2": 15.3, "asymmetry": 0.53, "Vzz_axis": "at 36° to its shortest bond (to C)", "isotope": "17O", "quadrupole_coupling_size_MHz": 9.47, "highest_NQR_line_MHz": 2.7}, "O4": {"Vzz_1e21_V_per_m2": 15.4, "asymmetry": 0.51, "Vzz_axis": "at 35° to its shortest bond (to C)", "isotope": "17O", "quadrupole_coupling_size_MHz": 9.52, "highest_NQR_line_MHz": 2.73}, "O5": {"Vzz_1e21_V_per_m2": -15.0, "asymmetry": 0.03, "Vzz_axis": "at 89° to its shortest bond (to C)", "isotope": "17O", "quadrupole_coupling_size_MHz": 9.31, "highest_NQR_line_MHz": 2.79}}}, "structure": {"cell": {"a": 8.873, "b": 5.799, "c": 12.3, "beta": 107.29}, "sites": [["C", "2a", 0.055, 0, 0.3865], ["C", "2a", 0.1189, 0.795, 0.3605], ["C", "2a", 0.1105, 0.5665, 0.6779], ["C", "2a", 0.1469, 0.1422, 0.4721], ["C", "2a", 0.1654, 0.2047, 0.0138], ["C", "2a", 0.2388, 0.8469, 0.9538], ["C", "2a", 0.2384, 0.1041, 0.1314], ["C", "2a", 0.2588, 0.74, 0.8479], ["C", "2a", 0.2725, 0.733, 0.4201], ["C", "2a", 0.2735, 0.2839, 0.2235], ["C", "2a", 0.3001, 0.0795, 0.5327], ["C", "2a", 0.3628, 0.8742, 0.5066], ["C", "2a", 0.388, 0.8446, 0.0531], ["H", "2a", 0.0466, 0.6831, 0.2945], ["H", "2a", 0.0967, 0.3022, 0.491], ["H", "2a", 0.1503, 0.747, 0.9794], ["H", "2a", 0.1542, 0.9769, 0.145], ["H", "2a", 0.1665, 0.6626, 0.6232], ["H", "2a", 0.1812, 0.4113, 0.7095], ["H", "2a", 0.1639, 0.3697, 0.2223], ["H", "2a", 0.3212, 0.5725, 0.4007], ["H", "2a", 0.32, 0.575, 0.8709], ["H", "2a", 0.3301, 0.8521, 0.8104], ["H", "2a", 0.3214, 0.199, 0.3056], ["H", "2a", 0.3702, 0.19, 0.6002], ["H", "2a", 0.3578, 0.4102, 0.2106], ["H", "2a", 0.4812, 0.8215, 0.5539], ["O", "2a", 0.0974, 0.3881, 0.9973], ["O", "2a", 0.1057, 0.7057, 0.7722], ["O", "2a", 0.1778, 0.078, 0.9269], ["O", "2a", 0.3858, 0.9864, 0.1385], ["O", "2a", 0.5001, 0.7212, 0.0608]], "relaxed_in": "r²SCAN+rVV10", "starting_structure": "a measured one from the Crystallography Open Database"}, "ground_state": {"method": "r²SCAN+rVV10", "program": "dft", "energy_above_hull_meV_per_atom": 224, "magnetic_order": "none"}, "notes_on_the_results": {"notes": ["By Löwdin's projections, O2's p orbital along the axis of Vzz holds 1.90 electrons, and the two across it 1.42 each on average; O3's p orbital along the axis of Vzz holds 1.27 electrons, and the two across it 1.69 each on average; O4's p orbital along the axis of Vzz holds 1.27 electrons, and the two across it 1.70 each on average. These counts move charge from anions to cations, so they compare only between sites with like neighbours, and to about 0.03 electron. In our tests such counts followed large changes of a gradient, but not always those of about 10%.", "Where the asymmetry is near 1, Vzz's sign and axis say little."]}, "run_times": {"this_property": ["r²SCAN+rVV10 single point with electric field gradients (64 atoms, 72 k-points): 37 s on 16 vCPUs (Intel Xeon).", "r²SCAN+rVV10 single point (64 atoms, 72 k-points): 66 s on 16 vCPUs (Intel Xeon).", "Together these used 27 vCPU-minutes."]}}